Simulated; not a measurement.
{"formula": "BiMo2F11", "space_group": "Ibam", "property": "orbital make-up of the electronic states", "method": {"name": "r²SCAN+U (U = 2.7 eV on Mo), with Löwdin's projections of the states", "program": "our DFT code", "known_error": "In our tests on eleven compounds of Cr to Ni, VASP's U, which acts on other orbitals than our DFT code's, gave the d states 1 to 9 points more of the valence edge, in one made the lowest empty state another band's, and moved the d states' centre up by up to 0.4 eV and the anion's p down by up to 0.6 in the five where those were compared, while another choice of orbitals often changes a share by 10 to 60% of itself."}, "notes": ["Our DFT code projects the states on free atoms' orbitals, made orthogonal by Löwdin's method, and our own script averages over energy, so counts and shares are approximate.", "A shell's centre is the mean energy of the middle 80% of its filled states, over all its element's atoms, and its marks are the means around their 10% and 90% points. Its count includes its share of the bonds, so a formally empty shell has one too.", "What a shell has below the lowest energy that is counted, as in the 2s bands of N, O and F, is left out, so its count can be short.", "Energies are from the valence-band top, and states are counted down to −12 eV, or −17 for Bi 6s. A shell may have gaps between its marks, so its centre is a mean and needn't be a level. Weight in a distant band can pull a mark far out, and the centre too.", "The U lowers the filled states of the shell that it acts on and raises the empty ones, so these figures depend on its size.", "The shares of the highest filled and the lowest empty state are means over any states that are degenerate with them. Those within 0.3 eV can differ, since a flatter band nearby can outweigh that state.", "The rest of the states lies in shells that aren't named, such as most elements' outer s, or in no orbital, as between the atoms. Most metals' empty p shells aren't projected on, so their neighbours' counts and shares take in part of that weight.", "These states are calculated without spin–orbit coupling, which would split Bi 6p.", "The remaining notes are on the crystal's structure and ground state.", "The gap in r²SCAN+U may be too narrow, but a U on Mo or W can also open a gap in a crystal that is really a metal.", "r²SCAN+U can choose the wrong magnetic order, or give one to a crystal that really has none."], "caution": "The crystal's structure or ground state is in some doubt; see the notes after the results.", "values": {"filled_shells": {"Bi 6s": {"electrons_per_atom": 1.9, "centre_eV": -8.05, "lower_mark_eV": -10.1, "upper_mark_eV": -2.0}, "Bi 6p": {"electrons_per_atom": 0.8, "centre_eV": -5.76, "lower_mark_eV": -6.5, "upper_mark_eV": -3.7}, "Mo 4d": {"electrons_per_atom": 3.4, "centre_eV": -3.83, "lower_mark_eV": -6.6, "upper_mark_eV": -0.2}, "F 2p": {"electrons_per_atom": 5.6, "centre_eV": -4.02, "lower_mark_eV": -6.3, "upper_mark_eV": -2.5}}, "shares_within_0.3_eV_of_the_valence_band_top_percent": {"Mo 4d": 57, "F 2p": 39, "Bi 6p": 1, "the rest": 3}, "shares_within_0.3_eV_of_the_conduction_band_bottom_percent": {"Mo 4d": 76, "F 2p": 14, "Bi 6p": 1, "the rest": 8}, "shares_of_the_highest_filled_state_percent": {"Mo 4d": 54, "F 2p": 42, "Bi 6s": 1, "the rest": 2}, "shares_of_the_lowest_empty_state_percent": {"Mo 4d": 78, "F 2p": 13, "Bi 6p": 1, "the rest": 8}}, "structure": {"cell": {"a": 7.585, "b": 9.803, "c": 10.862}, "sites": [["Bi", "4a", 0, 0, 0.25], ["Mo", "8j", 0.1376, 0.3201, 0], ["F", "4d", 0.5, 0, 0], ["F", "8j", 0.1319, 0.7189, 0], ["F", "16k", 0.0985, 0.19, 0.1387], ["F", "16k", 0.2391, 0.0703, 0.3716]], "relaxed_in": "r²SCAN+U (U = 2.7 eV on Mo)", "starting_structure": "a calculated one from the Alexandria database"}, "ground_state": {"method": "r²SCAN+U", "program": "our DFT code", "energy_above_hull_meV_per_atom": 14, "magnetic_order": "antiferromagnetic"}, "notes_on_the_results": {"notes": ["The remaining notes are on the crystal's structure and ground state.", "The electrons with a U may settle in several states, and this is the lowest that a search found in this cell."]}, "run_times": {"this_property": ["Our DFT code, r²SCAN+U single point with density of states (56 atoms, 36 k-points, 240-point k-mesh for the density of states, spin-polarised): 3.1 min on 16 vCPUs (AMD EPYC)."]}}